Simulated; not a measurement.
{"formula": "Ag2TeSe2S", "space_group": "Cc", "property": "piezoelectric response", "method": {"name": "r²SCAN+rVV10, from the Berry phases and stresses of strained cells, the Born charges and the vibrations at Γ, at 0 K, with the response to a field in r²SCAN", "program": "dft", "known_error": "In our tests of r²SCAN on three crystals like wurtzite, d₃₃ was 2 to 20% from the measured one, and a soft crystal's coefficients, or those whose electrons' and atoms' parts largely cancel, can be much further off."}, "notes": ["The coefficients are the independent ones of one domain, in Voigt's notation, with x along a and y in the plane of a and b. e is for a held strain, and d for a free crystal. Both change sign in the inverted crystal.", "The values leave out spin–orbit coupling.", "The remaining notes are on the crystal's structure and ground state.", "r²SCAN+rVV10 puts Cu's and Ag's filled d levels too high, so such a compound's gap is typically 0.6 to 1.1 eV too narrow, and can close."], "caution": "Some of these results are doubtful; see the notes after them.", "values": {"largest_longitudinal_e_C_per_m2": 1.81, "largest_longitudinal_d_pC_per_N": null, "largest_shear_d_pC_per_N": null, "size_of_hydrostatic_d_pC_per_N": null, "largest_longitudinal_g_mV_m_per_N": 420, "largest_thickness_coupling_k2_percent": 59.0, "largest_shear_thickness_coupling_k2_percent": null, "largest_clamped_film_e31f_C_per_m2": null, "largest_harvesting_figure_GPa": null, "e_C_per_m2": {"e11": 0.46, "e12": -0.06, "e13": 0.56, "e15": -0.54, "e24": -0.47, "e26": -0.18, "e31": -0.81, "e32": -0.74, "e33": -1.3, "e35": 0.38}, "d_pC_per_N": null, "elastic_constants_GPa": {"C11": 43.6, "C12": 25.4, "C13": 9.6, "C22": 73.1, "C23": 22.4, "C33": 29.7, "C44": 14.1, "C55": 9.6, "C66": 13.5, "C15": 5.0, "C25": 12.1, "C35": 13.1, "C46": 3.7}}, "structure": {"cell": {"a": 6.983, "b": 11.809, "c": 7.485, "beta": 113.1}, "sites": [["Ag", "4a", 0, 0.0753, 0], ["Ag", "4a", 0.0238, 0.2635, 0.5099], ["Te", "4a", 0.4996, 0.0958, 0.4971], ["Se", "4a", 0.2488, 0.3889, 0.8168], ["Se", "4a", 0.2507, 0.0569, 0.7851], ["S", "4a", 0.2896, 0.2554, 0.3453]], "relaxed_in": "r²SCAN+rVV10", "starting_structure": "a calculated one from the Open Quantum Materials Database"}, "ground_state": {"method": "r²SCAN+rVV10", "program": "dft", "energy_above_hull_meV_per_atom": 3, "magnetic_order": "none"}, "notes_on_the_results": {"notes": ["The longitudinal e is largest in size along (x, y, z) = (−0.57, 0.00, 0.82), at −1.81 C/m². Of that, +0.13 comes from the electrons with the atoms held, and −1.94 from the atoms' shifts.", "A plate's most nearly longitudinal thickness vibration has a coupling k² of up to 59.0%, with the plate's normal along (x, y, z) = (−0.52, 0.00, 0.85). Along it, the static permittivity with the cell held is 23.4, and the stiffness against stretching is 11 GPa. A shear thickness vibration's k² is too unsure to count as a result, since a small error in the forces would change it by more than a quarter.", "A clamped film's transverse coefficient e₃₁,f is too unsure to count as a result, since a small error in the forces would change it by more than a quarter.", "The strain coefficients d are too unsure to count one by one, since together they would change by more than a quarter with C₁₁, C₂₂, … C₆₆ each 1 GPa stiffer and the vibrations stiffer by their likely error. Most of that change comes from the elastic constants. So stiffened, the largest longitudinal d would be 163 pC/N and the largest shear coefficient would be 174 pC/N. A plate's largest voltage coefficient g is less sensitive, and is 420 mV m/N in size, with the field along (x, y, z) = (−0.46, 0.00, 0.89). The hydrostatic coefficient is too unsure to count as a result, since a small error in the forces would change it by more than a quarter.", "Those oversensitive figures came out as follows: the shear k² 46.4%, e₃₁,f 2.14 C/m², e₃₁,f²/ε 9.5 GPa, the largest longitudinal d 282.3 pC/N, the largest shear coefficient 301.4 pC/N and the hydrostatic coefficient 201.6 pC/N.", "The remaining notes are on the crystal's structure and ground state.", "The crystal's relaxation moved far from the starting structure."]}, "run_times": {"this_property": ["r²SCAN+rVV10 finite-difference Γ-point phonons with their ground state (12 atoms, 135 k-points): 5.6 min on 16 vCPUs (AMD EPYC).", "r²SCAN DFPT permittivity and Born charges with their ground state (12 atoms, 135 k-points, further k-points of its own for the field's response): 2.6 min on 16 vCPUs (AMD EPYC).", "r²SCAN+rVV10 single point with Berry-phase polarisation, 9 runs (12 atoms, 294 k-points): 19 to 62 s each on 16 vCPUs, summing to 5.5 min.", "Together these used 3.7 vCPU-hours."]}}